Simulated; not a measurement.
{"formula": "SrPd9Ge2", "space_group": "I4_1/amd", "property": "Bader charges", "method": {"name": "r²SCAN, with Bader's analysis of the density", "program": "our DFT code", "known_error": "In our tests on over 100 crystals, our DFT code's and VASP's mean charges of an element differed by 0.01 e in the median, and by about 0.3 e at most, in perchlorates, where our DFT code's match a calculation with all the electrons."}, "notes": ["Sites are numbered by element in the order of the structure's list, and are given only where an element's atoms differ by 0.05 e or more.", "A Bader charge is not an oxidation state: in a salt it's usually smaller, and in an alloy it also counts how the atoms share the space.", "Our own script averages the atoms' charges, and gives any maximum of the density on a bond between two like atoms of a non-metal or metalloid to those atoms.", "Electrons between the atoms, as in an electride, count as an atom's unless the density has a maximum there."], "structure": {"origin_choice": 2, "cell": {"a": 10.904, "c": 6.751}, "sites": [["Sr", "4a", 0, 0.75, 0.125], ["Pd", "4b", 0, 0.25, 0.375], ["Pd", "32i", 0.1232, 0.051, 0.1859], ["Ge", "8d", 0, 0, 0.5]], "relaxed_in": "r²SCAN", "starting_structure": "a calculated one from the Alexandria database"}, "values": {"mean_charges_e": {"Sr": 1.46, "Pd": -0.27, "Ge": 0.47}, "charges_of_unlike_sites_e": {"Pd1": -0.2, "Pd2": -0.27}, "mean_basin_volumes_Å3": {"Sr": 18.1, "Pd": 17.3, "Ge": 13.5}}, "ground_state": {"method": "r²SCAN", "program": "our DFT code", "energy_above_hull_meV_per_atom": 4, "magnetic_order": "none"}, "run_times": {"this_property": ["Our DFT code, r²SCAN single point with Bader charges (24 atoms, 256 k-points): 36 s on 16 vCPUs (Intel Xeon)."]}}